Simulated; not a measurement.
{"material": "amorphous SiO₂/largely crystalline HfO₂ with an oxide layer of 75% Mg and 25% W", "family": "dipole layers between amorphous silica and largely crystalline hafnia", "design": {"dopant": "Mg", "codopant": "W", "share": 25}, "added_cations_1e14_per_cm2": {"Mg": 5.44, "W": 1.81}, "method": "Learned potentials made this structure. NEP89 quenched the two films, and PET-MAD relaxed them, and then, with every mass set to 25 u, melted the middle of the stack at 5000 K, held it at 3200 K for 4.5 ps, cooled it to 1400 K in 9 ps and then to 100 K, and relaxed it. r²SCAN at 500 eV (PAW, Γ point, dipole correction) then relaxed it for up to 12 steps, towards 0.12 eV/Å. Atoms tagged 0 stayed where the potentials put them, and those tagged 2 moved as one body. The undoped stacks' and crystalline oxides' values were calculated beforehand in the DFT code, with the same PAW files. A threshold shift is the vacuum step of a blank, which is the same stack with a layer of HfO₂, less this stack's.", "check_against_measurements": "This method missed its check: for six elements, differences between mean shifts were 0.32 V off, where 0.25 was allowed and predicting no change gives 0.44. That supports a large change's direction, and not its size. The other quantities are unchecked. No measured shift was compared for W.", "limits": "There is no silicon channel, gate metal or fixed charge, and the layer was put at the interface by hand. The potentials have no explicit long-range electrostatics. PET-MAD's energies favour large dipoles more than r²SCAN's do, so it probably exaggerates differences between layers. The slab's free faces can set its gap. The melt's height is fixed by an assumed volume for each oxide, which the added thickness mostly repeats.", "note": "This is one small glass. Its step scatters from glass to glass by 0.6 to 1.2 V, depending on the layer, so only the mean of many is a prediction. A state's shares are as the DFT code divides it among the atoms, and another division would give other shares.", "zero_of_the_shifts": "The blank only adds HfO₂ to HfO₂, which should shift nothing, yet its vacuum step lies 0.26 ± 0.05 V from that of the stack with no layer, for an unknown cause. So the zero of these shifts is unsure by about that much, and those from the blank were mostly more negative than the measured ones. This layer's mean shift is negative from the blank and positive from the stack with no layer, so the calculation doesn't show which way it moves a threshold.", "threshold_shift_of_all_cells_V": {"mean": -0.252, "standard_error": 0.067, "cells": 127, "mean_from_the_stack_with_no_layer": 0.016}, "r2SCAN": {"vacuum_step_hafnia_less_silica_eV": -2.781, "slab_gap_eV": 1.692, "highest_filled_state_shares": {"O": 0.95, "Si": 0.03, "Hf": 0.0, "W": 0.0, "Mg": 0.02}, "lowest_empty_state_shares": {"O": 0.37, "Si": 0.0, "Hf": 0.09, "W": 0.54, "Mg": 0.0}, "threshold_shift_V": 1.415, "largest_force_left_eV_per_angstrom": 0.438, "dopants": {"Mg": {"effective_coordination_number": 4.43, "oxygen_bond_angstrom": 2.014, "share_of_its_oxygens_on_Si": 0.44, "share_of_its_oxygens_on_Hf": 0.52}, "W": {"effective_coordination_number": 4.35, "oxygen_bond_angstrom": 1.837, "share_of_its_oxygens_on_Si": 0.0, "share_of_its_oxygens_on_Hf": 0.7}}, "Si_O_Si_bridges": 41, "oxygens_on_one_Si": 14, "O_O_bonds": 0}, "structure_from_the_learned_potentials": {"cell_angstrom": [10.5, 10.5, 29.0], "elements": "O O O O O Si Si O Si Si Si Si O O O O O O Si O O O Si O Si Si O Si Si O O O O O O Si O O O O Si O O O O Si Si Si O O O Si Si Si O O O O O O O Si O O O Si O O Si Si O O Hf O O O Hf Hf O O O O Hf O O Hf O O Hf O Hf O O O Hf O O O O O Hf Hf O O O O O O O Hf O O O O O O O Hf Hf Hf Hf O O O O O Hf O O Hf Hf O O Hf Hf O O Hf Hf O Hf Hf O O O W Mg Mg O Mg Mg Mg W O O O O O O O O Mg O O", "tags": "00011101110100101100001110110011101000110001010010101100001001111000111112211211212111211122221112222112222221121112112221112222221211211211122111111111111111111111", "positions_angstrom": [[0.65, 7.372, 8.792], [7.923, 1.244, 9.021], [8.606, 9.774, 6.008], [0.701, 7.571, 15.823], [3.309, 9.844, 10.732], [8.458, 6.488, 9.889], [7.054, 9.508, 6.45], [4.896, 5.391, 10.917], [7.953, 2.842, 9.434], [7.052, 5.205, 13.238], [3.577, 5.791, 7.383], [2.545, 4.03, 14.847], [9.646, 9.429, 8.315], [1.666, 3.479, 5.456], [9.042, 7.965, 10.284], [0.365, 2.667, 7.554], [1.338, 5.14, 14.688], [5.275, 8.026, 10.61], [6.63, 6.561, 7.186], [2.725, 1.775, 7.077], [2.504, 6.864, 6.784], [7.392, 6.573, 8.63], [2.42, 2.927, 11.835], [1.874, 1.399, 11.515], [5.353, 3.832, 11.138], [6.426, 0.661, 8.758], [5.644, 0.227, 10.126], [0.132, 6.197, 14.937], [10.016, 9.482, 6.747], [9.395, 3.806, 5.683], [9.017, 2.944, 10.556], [9.716, 5.501, 10.044], [3.278, 0.214, 15.16], [0.58, 0.2, 6.564], [5.226, 2.524, 16.566], [1.262, 1.297, 7.567], [8.175, 3.65, 7.996], [7.003, 2.709, 5.757], [6.408, 3.273, 10.046], [6.11, 6.651, 12.959], [0.353, 3.848, 6.407], [1.536, 0.612, 8.996], [5.041, 6.431, 7.474], [3.963, 3.001, 11.257], [3.737, 4.37, 6.637], [4.202, 5.932, 16.491], [5.783, 1.675, 6.066], [3.136, 2.977, 6.072], [8.584, 4.997, 13.005], [4.432, 2.27, 5.339], [2.638, 3.168, 13.486], [7.929, 3.869, 6.409], [5.811, 6.672, 11.26], [1.9, 0.106, 10.497], [6.676, 9.743, 8.023], [6.801, 7.912, 6.281], [5.627, 1.62, 7.7], [6.175, 0.134, 5.624], [7.641, 7.731, 15.37], [0.434, 5.36, 7.024], [0.163, 8.031, 6.331], [10.306, 8.623, 9.547], [0.722, 9.441, 10.617], [6.093, 3.92, 12.664], [1.227, 7.006, 18.178], [0.928, 6.899, 7.237], [2.892, 5.455, 8.814], [7.207, 5.324, 6.299], [4.908, 9.602, 11.07], [1.856, 7.844, 16.961], [1.735, 9.424, 17.298], [1.357, 4.032, 11.318], [9.404, 8.772, 15.09], [1.437, 0.105, 21.648], [10.181, 8.211, 23.658], [6.652, 1.324, 19.921], [6.991, 8.63, 17.265], [3.184, 1.522, 22.132], [3.253, 7.266, 16.422], [10.258, 9.488, 19.461], [6.686, 0.152, 23.603], [1.477, 1.309, 18.139], [10.182, 6.77, 22.135], [7.321, 6.155, 10.995], [3.829, 0.764, 17.574], [7.691, 5.676, 16.459], [4.933, 7.885, 21.845], [8.86, 9.322, 17.072], [1.646, 10.318, 19.544], [2.46, 2.906, 16.079], [4.934, 9.358, 23.233], [8.445, 5.357, 21.649], [3.184, 0.153, 23.605], [8.43, 7.883, 21.847], [3.402, 2.779, 18.074], [3.358, 9.284, 19.568], [10.118, 6.666, 20.088], [6.68, 8.211, 23.661], [4.933, 2.636, 21.841], [6.685, 5.401, 23.604], [4.934, 4.108, 23.232], [10.376, 2.62, 18.422], [6.194, 0.277, 17.484], [10.186, 5.402, 23.608], [3.184, 5.403, 23.606], [3.184, 8.213, 23.659], [8.445, 0.105, 21.649], [1.436, 5.355, 21.649], [10.186, 0.151, 23.606], [1.235, 5.508, 19.566], [10.241, 1.449, 20.057], [8.434, 2.634, 21.846], [3.19, 6.235, 20.019], [7.783, 2.301, 15.658], [9.945, 4.414, 19.037], [1.433, 7.883, 21.848], [9.575, 5.469, 15.904], [1.655, 0.745, 16.202], [3.182, 6.773, 22.134], [6.681, 6.772, 22.135], [1.434, 9.358, 23.234], [9.97, 7.222, 13.877], [7.402, 4.293, 17.89], [3.323, 1.377, 19.957], [4.938, 0.109, 21.648], [10.186, 2.961, 23.656], [8.434, 9.357, 23.234], [6.682, 2.962, 23.657], [1.437, 2.634, 21.844], [1.436, 4.107, 23.233], [8.502, 0.065, 19.552], [3.186, 2.961, 23.658], [6.564, 6.303, 19.997], [4.938, 5.351, 19.561], [6.683, 1.524, 22.133], [8.171, 6.989, 17.947], [8.574, 1.608, 18.207], [8.437, 4.107, 23.233], [4.886, 0.02, 19.46], [6.908, 9.246, 19.256], [6.703, 2.431, 18.02], [10.185, 1.52, 22.132], [4.935, 5.358, 21.647], [1.807, 3.676, 18.897], [10.413, 2.087, 16.303], [9.202, 1.435, 14.954], [8.395, 5.565, 19.596], [6.077, 3.079, 14.703], [3.884, 4.975, 15.172], [9.87, 7.845, 18.514], [9.772, 4.207, 11.671], [1.235, 5.283, 9.732], [4.937, 0.485, 15.892], [5.105, 3.34, 19.123], [5.328, 9.591, 12.603], [6.731, 4.93, 14.842], [5.55, 9.236, 15.719], [5.678, 6.529, 16.897], [3.81, 4.964, 17.733], [8.342, 10.341, 14.359], [9.655, 2.307, 13.566], [6.186, 8.511, 13.918], [5.634, 1.208, 14.46], [0.211, 10.434, 15.077]]}, "structure_after_r2SCAN": {"cell_angstrom": [10.5, 10.5, 29.0], "elements": "O O O O O Si Si O Si Si Si Si O O O O O O Si O O O Si O Si Si O Si Si O O O O O O Si O O O O Si O O O O Si Si Si O O O Si Si Si O O O O O O O Si O O O Si O O Si Si O O Hf O O O Hf Hf O O O O Hf O O Hf O O Hf O Hf O O O Hf O O O O O Hf Hf O O O O O O O Hf O O O O O O O Hf Hf Hf Hf O O O O O Hf O O Hf Hf O O Hf Hf O O Hf Hf O Hf Hf O O O W Mg Mg O Mg Mg Mg W O O O O O O O O Mg O O", "tags": "00011101110100101100001110110011101000110001010010101100001001111000111112211211212111211122221112222112222221121112112221112222221211211211122111111111111111111111", "positions_angstrom": [[0.65, 7.372, 8.792], [7.923, 1.244, 9.021], [8.606, 9.774, 6.008], [0.588, 7.756, 15.403], [3.257, 9.772, 10.592], [8.468, 6.435, 9.87], [7.054, 9.508, 6.45], [4.861, 5.443, 10.65], [7.88, 2.849, 9.401], [7.119, 5.367, 12.864], [3.577, 5.791, 7.383], [2.382, 4.204, 14.602], [9.646, 9.429, 8.315], [1.666, 3.479, 5.456], [9.031, 7.917, 10.283], [0.365, 2.667, 7.554], [1.14, 5.26, 14.36], [5.307, 8.096, 10.398], [6.63, 6.561, 7.186], [2.725, 1.775, 7.077], [2.504, 6.864, 6.784], [7.392, 6.573, 8.63], [2.406, 2.907, 11.707], [1.92, 1.349, 11.496], [5.3, 3.889, 10.922], [6.426, 0.661, 8.758], [5.605, 0.281, 10.108], [-0.045, 6.361, 14.571], [10.016, 9.482, 6.747], [9.395, 3.806, 5.683], [8.794, 2.985, 10.632], [9.707, 5.441, 9.987], [3.291, 0.702, 15.104], [0.58, 0.2, 6.564], [5.196, 2.818, 16.094], [1.262, 1.297, 7.567], [8.175, 3.65, 7.996], [7.003, 2.709, 5.757], [6.298, 3.274, 9.828], [5.984, 6.739, 12.725], [0.353, 3.848, 6.407], [1.536, 0.612, 8.996], [5.041, 6.431, 7.474], [3.938, 3.041, 11.143], [3.737, 4.37, 6.637], [4.014, 6.114, 16.169], [5.783, 1.675, 6.066], [3.136, 2.977, 6.072], [8.674, 5.102, 12.876], [4.432, 2.27, 5.339], [2.563, 3.227, 13.339], [7.929, 3.869, 6.409], [5.736, 6.723, 11.058], [1.87, 0.069, 10.468], [6.676, 9.743, 8.023], [6.801, 7.912, 6.281], [5.627, 1.62, 7.7], [6.175, 0.134, 5.624], [7.504, 7.988, 14.98], [0.434, 5.36, 7.024], [0.163, 8.031, 6.331], [10.286, 8.604, 9.543], [0.666, 9.443, 10.632], [6.138, 4.045, 12.374], [1.042, 7.23, 17.816], [0.928, 6.899, 7.237], [2.892, 5.455, 8.814], [7.207, 5.324, 6.299], [4.846, 9.612, 10.949], [1.684, 8.044, 16.582], [1.614, 9.633, 16.914], [1.325, 3.956, 11.146], [9.33, 8.989, 14.592], [1.218, 0.303, 21.335], [9.962, 8.408, 23.345], [6.431, 1.511, 19.616], [6.995, 8.984, 16.786], [2.966, 1.72, 21.818], [3.097, 7.464, 16.104], [9.993, 9.737, 19.104], [6.467, 0.35, 23.29], [1.469, 1.505, 17.76], [9.964, 6.968, 21.822], [7.293, 6.098, 10.988], [4.319, 1.081, 17.58], [7.495, 5.892, 16.145], [4.714, 8.083, 21.531], [8.923, 9.477, 16.593], [1.423, 10.554, 19.237], [2.255, 3.17, 15.895], [4.715, 9.556, 22.92], [8.226, 5.555, 21.336], [2.965, 0.351, 23.291], [8.212, 8.081, 21.534], [3.214, 2.965, 17.82], [3.067, 9.453, 19.28], [9.922, 6.879, 19.756], [6.461, 8.409, 23.348], [4.714, 2.834, 21.528], [6.466, 5.599, 23.29], [4.715, 4.306, 22.919], [10.282, 2.854, 18.062], [6.701, 0.713, 16.625], [9.968, 5.6, 23.295], [2.965, 5.601, 23.293], [2.966, 8.411, 23.346], [8.226, 0.303, 21.336], [1.217, 5.553, 21.336], [9.967, 0.349, 23.293], [1.046, 5.742, 19.222], [10.127, 1.658, 19.72], [8.215, 2.832, 21.533], [2.985, 6.468, 19.715], [7.832, 2.669, 14.907], [9.796, 4.66, 18.593], [1.214, 8.081, 21.535], [9.42, 5.759, 15.646], [1.471, 0.905, 15.812], [2.963, 6.971, 21.82], [6.462, 6.97, 21.822], [1.215, 9.556, 22.921], [9.854, 7.393, 13.473], [7.178, 4.503, 17.58], [3.034, 1.53, 19.716], [4.72, 0.307, 21.335], [9.967, 3.159, 23.342], [8.215, 9.555, 22.92], [6.463, 3.16, 23.344], [1.218, 2.832, 21.531], [1.217, 4.305, 22.92], [8.307, 0.393, 19.228], [2.967, 3.159, 23.345], [6.359, 6.542, 19.698], [4.735, 5.59, 19.231], [6.464, 1.722, 21.82], [7.95, 7.282, 17.627], [8.408, 2.013, 18.018], [8.218, 4.305, 22.92], [4.685, 0.07, 19.284], [6.571, 9.612, 18.751], [6.451, 2.643, 17.736], [9.966, 1.718, 21.819], [4.716, 5.556, 21.334], [1.645, 3.852, 18.712], [10.237, 2.161, 15.994], [9.195, 1.675, 14.424], [8.198, 5.802, 19.224], [6.029, 3.326, 14.272], [3.698, 5.176, 14.855], [9.698, 8.075, 18.127], [9.816, 4.109, 11.638], [1.195, 5.233, 9.624], [5.081, 0.808, 15.528], [4.895, 3.594, 18.856], [5.147, 9.569, 12.498], [6.701, 5.158, 14.492], [5.364, 9.449, 15.498], [5.5, 6.663, 16.501], [3.58, 5.178, 17.43], [8.325, 10.615, 13.873], [9.951, 2.508, 13.127], [5.903, 8.442, 13.781], [5.627, 1.398, 13.988], [0.195, 10.581, 14.576]]}, "run_times": ["melt and quench of 2 cells with the learned potential PET-MAD, 64 runs (164 atoms): 1,999 to 5,488 s each on 4 vCPUs (AMD EPYC, Intel Xeon).", "r²SCAN relaxation, 128 runs (164 atoms): 104 to 896 s each on 16 vCPUs (AMD EPYC, Intel Xeon).", "HSE06 single point, 4 runs (164 atoms): 408 to 715 s each on 16 vCPUs (AMD EPYC, Intel Xeon)."]}